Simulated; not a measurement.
{"formula": "BaSrMgTeO6", "space_group": "F-43m", "property": "Pockels effect", "method": {"name": "r²SCAN perturbation theory for χ⁽²⁾, the Raman tensors, the Born charges and the vibrations at Γ, in a clamped cell at 0 K and at low optical frequency", "program": "The DFT code, with our own scripts for combining those by Veithen, Gonze and Ghosez's formula", "known_error": "In our tests on ten bulk crystals with gaps over 1.5 eV in r²SCAN, a main entry was typically 16% from the measured one and 0.6 to 1.3 times it, but three or four times off against films of AlN and GaN, and other entries were rougher."}, "notes": ["r is in Voigt's notation, with x, y and z along a, b and c. Symmetry gives the entries that aren't listed, and all change sign in the inverted crystal.", "Each largest value is over all polarisations of the light and directions of the field. The field's sense, which isn't given, is the one that makes r positive, and its parts' signs follow that.", "A field E changes the refractive index n by −n³rE/2.", "A direction in square brackets is a lattice vector's.", "The values leave out spin–orbit coupling.", "The remaining notes are on the crystal's structure and ground state.", "The gap in r²SCAN is typically 20 to 30% too narrow, by our tests."], "structure": {"cell": {"a": 8.035}, "sites": [["Ba", "4a", 0, 0, 0], ["Sr", "4b", 0.5, 0.5, 0.5], ["Mg", "4c", 0.25, 0.25, 0.25], ["Te", "4d", 0.75, 0.75, 0.75], ["O", "24g", 0.5102, 0.25, 0.25]], "relaxed_in": "r²SCAN", "starting_structure": "a calculated one from the Materials Project"}, "values": {"largest_r_pm_per_V": 1.09, "largest_n3r_pm_per_V": 7.47, "largest_n3r_over_the_permittivity_along_the_field_pm_per_V": 0.44, "of_the_largest_r": {"light_polarised": "along [111]", "field": "along [111]", "electrons_part_pm_per_V": -0.14, "ions_part_pm_per_V": 1.24, "clamped_permittivity_along_the_field": 17.1, "vibrations_that_give_most": [{"frequency_cm-1": 109, "part_pm_per_V": 2.08, "kinetic_energy": "80% on Sr"}, {"frequency_cm-1": 152, "part_pm_per_V": -0.58, "kinetic_energy": "65% on Ba, 19% on Te and 14% on O"}, {"frequency_cm-1": 415, "part_pm_per_V": -0.36, "kinetic_energy": "98% on O"}]}, "r_pm_per_V": {"r41": -0.95}, "electrons_parts_pm_per_V": {"r41": 0.12}, "ions_parts_pm_per_V": {"r41": -1.07}, "refractive_index": 1.898}, "ground_state": {"method": "r²SCAN", "program": "dft", "energy_above_hull_meV_per_atom": 11, "magnetic_order": "none"}, "notes_on_the_results": {"notes": ["The electrons' response keeps r²SCAN's own gap, which is about 3.1 eV on its k-mesh, though a mesh can miss the band edges. The cell is clamped, as above its acoustic resonances, so the part that a piezoelectric strain adds is left out.", "The product n³r is largest for about the same light and field as r.", "The ratio of n³r to the clamped permittivity along the field is largest for about the same light and field as r."]}, "run_times": {"this_property": ["r²SCAN DFPT Raman tensors and χ⁽²⁾ with their ground state (10 atoms, 3×3×3 k-mesh, 4×4×4 k-mesh for the density and further k-points of its own for the field's response): 27 s on 16 vCPUs (AMD EPYC).", "r²SCAN DFPT Γ-point phonons, permittivity and Born charges with their ground state (10 atoms, 4×4×4 k-mesh, further k-points of its own for the field's response): 35 s on 4 vCPUs (AMD EPYC).", "Together these used 9.5 vCPU-minutes."]}}